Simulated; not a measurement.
{"formula": "MnTaWO6", "space_group": "P4_2nm", "property": "infrared spectrum", "method": {"name": "r²SCAN+U (U = 1.7 eV on Mn and 3 eV on W), from the harmonic vibrations at Γ and the Born charges, with those charges from Berry phases, and with the electronic permittivity in HSE06", "program": "dft", "known_error": "In our tests of r²SCAN on 200 measured infrared and Raman lines of 41 crystals, half of the frequencies were within 1.6% and nine in ten within 7%, soft ones worst, but no intensity was compared with a measurement; none of those tests was on a magnet."}, "notes": ["In our tests HSE06's electronic permittivity was 5% below the measured one in MnO, and 7 to 25% below PBEsol+U's in four oxides.", "By symmetry, the optical modes are 3B1 + 9B2, seen in Raman spectra alone; 8A1 + 14E, seen in both Raman and infrared spectra; and 3A2, seen in neither.", "Only a few kinds of bond are examined in naming a mode's motion, so it may also stretch others.", "The lines are at their harmonic, transverse frequencies. Stability away from Γ wasn't calculated. Intensities are areas, averaged over directions and for a mole of the formula as it's written. A relative one has the largest as 100, and is null where symmetry forbids the line. Brackets give the direction of the field that is absorbed. Only the main shares of the kinetic energy are given.", "The values leave out spin–orbit coupling.", "The remaining notes are on the crystal's structure and ground state.", "The gap in r²SCAN+U may be too narrow, but a U on Mo or W can also open a gap in a crystal that is really a metal.", "The magnetic orders were compared without spin–orbit coupling, which is strong on W, and can change which is lowest.", "r²SCAN+U can choose the wrong magnetic order, or give one to a crystal that really has none."], "caution": "The crystal's structure or ground state is in some doubt; see the notes after the results.", "values": {"infrared_active_lines": 22, "strongest_line_cm-1": 517, "its_intensity_km_per_mol": 4388, "total_intensity_km_per_mol": 14036, "highest_polar_longitudinal_frequency_cm-1": 863, "lines": [{"frequency_cm-1": 62, "symmetry": "E (⊥ c)", "relative_intensity": 2, "raman_active": true, "kinetic_energy": "Ta 59%, W 36%"}, {"frequency_cm-1": 110, "symmetry": "B2", "relative_intensity": null, "raman_active": true, "kinetic_energy": "Ta 40%, W 33%, Mn 21%"}, {"frequency_cm-1": 116, "symmetry": "E (⊥ c)", "relative_intensity": 2, "raman_active": true, "kinetic_energy": "Mn 68%, W 22%"}, {"frequency_cm-1": 135, "symmetry": "B1", "relative_intensity": null, "raman_active": true, "kinetic_energy": "O 100%"}, {"frequency_cm-1": 154, "symmetry": "E (⊥ c)", "relative_intensity": 28, "raman_active": true, "kinetic_energy": "O 49%, Ta 22%, W 19%"}, {"frequency_cm-1": 185, "symmetry": "B2", "relative_intensity": null, "raman_active": true, "kinetic_energy": "Ta 45%, W 38%, O 16%"}, {"frequency_cm-1": 196, "symmetry": "E (⊥ c)", "relative_intensity": 14, "raman_active": true, "kinetic_energy": "O 30%, Mn 26%, Ta 23%"}, {"frequency_cm-1": 200, "symmetry": "A2", "relative_intensity": null, "raman_active": false, "kinetic_energy": "O 100%"}, {"frequency_cm-1": 210, "symmetry": "A1 (∥ c)", "relative_intensity": 4, "raman_active": true, "kinetic_energy": "Ta 61%, W 21%"}, {"frequency_cm-1": 219, "symmetry": "A1 (∥ c)", "relative_intensity": 6, "raman_active": true, "kinetic_energy": "Mn 78%, W 16%"}, {"frequency_cm-1": 226, "symmetry": "E (⊥ c)", "relative_intensity": 34, "raman_active": true, "kinetic_energy": "Mn 38%, O 34%, W 23%"}, {"frequency_cm-1": 227, "symmetry": "B2", "relative_intensity": null, "raman_active": true, "kinetic_energy": "Mn 73%, W 17%"}, {"frequency_cm-1": 228, "symmetry": "A2", "relative_intensity": null, "raman_active": false, "kinetic_energy": "O 100%"}, {"frequency_cm-1": 257, "symmetry": "E (⊥ c)", "relative_intensity": 6, "raman_active": true, "kinetic_energy": "O 62%, Ta 25%"}, {"frequency_cm-1": 268, "symmetry": "E (⊥ c)", "relative_intensity": 14, "raman_active": true, "kinetic_energy": "Mn 39%, W 23%, O 21%"}, {"frequency_cm-1": 289, "symmetry": "E (⊥ c)", "relative_intensity": 3, "raman_active": true, "kinetic_energy": "O 98%"}, {"frequency_cm-1": 301, "symmetry": "A1 (∥ c)", "relative_intensity": 62, "raman_active": true, "kinetic_energy": "O 74%, W 25%"}, {"frequency_cm-1": 304, "symmetry": "B1", "relative_intensity": null, "raman_active": true, "kinetic_energy": "O 100%"}, {"frequency_cm-1": 381, "symmetry": "E (⊥ c)", "relative_intensity": 0, "raman_active": true, "kinetic_energy": "O 96%"}, {"frequency_cm-1": 405, "symmetry": "E (⊥ c)", "relative_intensity": 0, "raman_active": true, "kinetic_energy": "O 93%"}, {"frequency_cm-1": 407, "symmetry": "B1", "relative_intensity": null, "raman_active": true, "kinetic_energy": "O 100%"}, {"frequency_cm-1": 410, "symmetry": "B2", "relative_intensity": null, "raman_active": true, "kinetic_energy": "O 97%"}, {"frequency_cm-1": 424, "symmetry": "A1 (∥ c)", "relative_intensity": 0, "raman_active": true, "kinetic_energy": "O 97%"}, {"frequency_cm-1": 425, "symmetry": "A2", "relative_intensity": null, "raman_active": false, "kinetic_energy": "O 100%"}, {"frequency_cm-1": 460, "symmetry": "E (⊥ c)", "relative_intensity": 2, "raman_active": true, "kinetic_energy": "O 99%", "motion": "stretches W–O and Ta–O"}, {"frequency_cm-1": 464, "symmetry": "B2", "relative_intensity": null, "raman_active": true, "kinetic_energy": "O 92%"}, {"frequency_cm-1": 517, "symmetry": "E (⊥ c)", "relative_intensity": 100, "raman_active": true, "kinetic_energy": "O 97%", "motion": "stretches W–O"}, {"frequency_cm-1": 529, "symmetry": "A1 (∥ c)", "relative_intensity": 17, "raman_active": true, "kinetic_energy": "O 99%", "motion": "stretches W–O"}, {"frequency_cm-1": 587, "symmetry": "E (⊥ c)", "relative_intensity": 10, "raman_active": true, "kinetic_energy": "O 96%", "motion": "stretches Ta–O"}, {"frequency_cm-1": 594, "symmetry": "E (⊥ c)", "relative_intensity": 11, "raman_active": true, "kinetic_energy": "O 98%", "motion": "stretches W–O and Ta–O"}, {"frequency_cm-1": 620, "symmetry": "B2", "relative_intensity": null, "raman_active": true, "kinetic_energy": "O 100%", "motion": "stretches W–O and Ta–O"}, {"frequency_cm-1": 640, "symmetry": "A1 (∥ c)", "relative_intensity": 0, "raman_active": true, "kinetic_energy": "O 99%", "motion": "stretches W–O and Ta–O"}, {"frequency_cm-1": 649, "symmetry": "B2", "relative_intensity": null, "raman_active": true, "kinetic_energy": "O 94%", "motion": "stretches W–O"}, {"frequency_cm-1": 663, "symmetry": "A1 (∥ c)", "relative_intensity": 1, "raman_active": true, "kinetic_energy": "O 99%", "motion": "stretches Ta–O"}, {"frequency_cm-1": 702, "symmetry": "B2", "relative_intensity": null, "raman_active": true, "kinetic_energy": "O 93%", "motion": "stretches Ta–O"}, {"frequency_cm-1": 853, "symmetry": "A1 (∥ c)", "relative_intensity": 2, "raman_active": true, "kinetic_energy": "O 100%", "motion": "stretches Ta–O and W–O"}, {"frequency_cm-1": 869, "symmetry": "B2", "relative_intensity": null, "raman_active": true, "kinetic_energy": "O 99%", "motion": "stretches W–O and Ta–O"}]}, "structure": {"cell": {"a": 4.717, "c": 9.438}, "sites": [["Mn", "2a", 0, 0, 0], ["Ta", "2a", 0, 0, 0.3395], ["W", "2a", 0, 0, 0.6681], ["O", "4c", 0.1873, 0.1873, 0.5009], ["O", "4c", 0.2081, 0.2081, 0.8233], ["O", "4c", 0.2141, 0.2141, 0.1831]], "relaxed_in": "r²SCAN+U (U = 1.7 eV on Mn and 3 eV on W)", "starting_structure": "a calculated one from the Alexandria database"}, "ground_state": {"method": "r²SCAN+U", "program": "dft", "energy_above_hull_meV_per_atom": 28, "magnetic_order": "antiferromagnetic"}, "notes_on_the_results": {"notes": ["The Born charges, as means over directions and each element's atoms, are 2.67 for Mn, 7.39 for Ta, 7.00 for W and −2.84 for O. A line's dipole needn't follow from the mean Born charges, since their principal values run from 5.59 to 8.68 for W and from −5.86 to −1.26 for O.", "The remaining notes are on the crystal's structure and ground state.", "The ground state's band edges weren't searched for again with spin–orbit coupling, so its gap with that may be too wide."]}, "run_times": {"this_property": ["r²SCAN+U finite-difference Γ-point phonons with their ground state (36 atoms, 32 k-points, spin-polarised): 8.0 min on 16 vCPUs (Intel Xeon).", "r²SCAN+U single point with Berry-phase polarisation, 22 runs (36 atoms, 5×5×5 k-mesh, spin-polarised): 35 s to 4.8 min each on 16 vCPUs, summing to 39 min.", "HSE06 single point (36 atoms, 9 k-points, spin-polarised): 3.1 min on 16 vCPUs (Intel Xeon).", "HSE06 DFPT permittivity and Born charges with their ground state (36 atoms, 9 k-points, spin-polarised): 14 min on 32 vCPUs (Intel Xeon).", "Together these used 21 vCPU-hours."]}}